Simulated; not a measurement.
{"formula": "Li2TiGeO5", "space_group": "P4/nmm", "property": "the electronic and static permittivities, Born charges and optical vibrations at Γ", "method": {"name": "the dielectric response, starting from the crystal as relaxed in PBE0", "program": "our DFT code", "run_in": "PBE0", "as_run": ["Our DFT code calculated the response to a field and the vibrations at Γ by perturbation theory in PBE0, for the relaxed crystal. The force constants come from a coarser k-mesh than usual, and are corrected by the change that r²SCAN shows between the two."], "by_quantity": ["birefringence: PBE0, of the electrons alone, at long wavelengths; in size", "refractive index: PBE0, of the electrons alone, at long wavelengths"], "in_general": "Perturbation theory gives the electronic permittivity and, except in most magnets, the Born charges. Where it can't take the ground state's functional, another stands in. Harmonic vibrations give the ions' part. Against measurements, r²SCAN's electronic permittivity was typically 5% off (HSE06's 2%), at worst 31% high or 66% low, and the top frequency 3%. Across 120 crystals, r²SCAN's static permittivity was typically 4% off below 20, and 21% above. Our DFT code gives the electrons' response and force constants. A repeat uses VASP. Our own scripts take slopes where runs give only forces or Berry phases, impose symmetry and sum rules, find the modes, and apply Gonze and Lee's formulas."}, "notes": ["Our DFT code calculated the response to a field and the vibrations at Γ by perturbation theory in PBE0, for the relaxed crystal. The force constants come from a coarser k-mesh than usual, and are corrected by the change that r²SCAN shows between the two."], "caution": "Some of these results are doubtful; see the notes after them.", "structure": {"origin_choice": 2, "cell": {"a": 6.591, "c": 4.451}, "sites": [["Li", "4d", 0, 0, 0], ["Ti", "2c", 0.25, 0.25, 0.3926], ["Ge", "2b", 0.75, 0.25, 0.5], ["O", "2c", 0.25, 0.25, 0.7716], ["O", "8i", 0.25, 0.5363, 0.268]], "relaxed_in": "PBE0", "starting_structure": "a calculated one from the Materials Project"}, "values": {"electronic_permittivity": 3.27, "static_permittivity": null, "refractive_index": 1.81, "birefringence": 0.06, "lowest_optical_vibration_at_Γ_in_cm⁻¹": -66, "highest_vibration_at_Γ_without_the_longitudinal_shift_in_cm⁻¹": 881, "highest_vibration_at_Γ_with_the_longitudinal_shift_in_cm⁻¹": 967}, "notes_on_the_results": {"notes": ["Electronic permittivity ε∞, with the ions held: 3.35 in the plane of a and b and 3.13 along c, with a mean of 3.27. Well below the gap and above the vibrations, the mean gives a refractive index of 1.810, and the birefringence is 0.060, with the lower index for a field along c.", "Born charges in e, as means over directions: Li +1.15 (principal values +0.99, +1.08 and +1.37), Ti +4.20 (principal values +3.59, +4.51 and +4.51), Ge +3.39 (principal values +2.40, +3.89 and +3.89), O1 −1.77 (principal values −3.09, −1.12 and −1.12), O2 −2.03 (principal values −3.24, −1.45 and −1.39).", "The static permittivity is too unsure to count as a result. A vibration at Γ is imaginary, at 66i cm⁻¹, so in PBE0 the crystal would distort, unless zero-point motion or heat holds it. The ions' response holds only at a minimum. Moving the atoms along the vibration at 66i cm⁻¹ would lower the space group to Aem2 or Pmn2_1, or further, depending on how its components are combined. From the electrons and the real vibrations alone, the static permittivity would be 10.1 in the plane of a and b and 8.99 along c, with a mean of 9.75.", "Optical vibrations at Γ, without the longitudinal shift, run from 66i to 881 cm⁻¹, and number 51. The lowest one's kinetic energy is 58% Li and 40% O, and the highest one's 86% O. With the field that a long polar wave brings, the highest frequency in any direction is 967 cm⁻¹, and that vibration's kinetic energy is 75% O and 20% Ti.", "By site, the lowest vibration's kinetic energy is 58% Li and 37% O1."], "on_the_method": {"caveats": ["The static permittivity is too unsure to count as a result. A vibration at Γ is imaginary, at 66i cm⁻¹, so in PBE0 the crystal would distort, unless zero-point motion or heat holds it."]}}, "run_times": {"this_calculation": ["Our DFT code, PBE0 DFPT Γ-point phonons with their ground state (18 atoms, 36 k-points): 11 min on 16 vCPUs (AMD EPYC).", "Our DFT code, r²SCAN DFPT Γ-point phonons with their ground state, 2 runs (18 atoms): 15 s (36 k-points) and 22 s (48 k-points) on 16 vCPUs.", "Our DFT code, PBE0 single point (18 atoms, 16 k-points): 14 s on 16 vCPUs (Intel Xeon).", "Our DFT code, PBE0 DFPT permittivity and Born charges with their ground state (18 atoms, 16 k-points): 84 s on 16 vCPUs (Intel Xeon).", "Together these used 3.4 vCPU-hours."]}}